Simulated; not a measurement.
{"formula": "LuCuS2", "space_group": "P3m1", "property": "surface energy and band edges", "of": {"face": "(1 0 -1 2)", "terminations": ["S, with Lu at 0.29 Å beneath it as cut", "S, with Cu at 0.18 Å beneath it as cut"]}, "method": {"name": "r²SCAN on a slab, with HSE06 for the band edges that are marked so", "program": "dft", "known_error": "In our tests on ten faces, ionisation energies were on average 0.4 eV off in HSE06 and 0.8 in r²SCAN, and up to 1.1 and 1.7 too low (MgO), and seven faces' affinities 0.3 and 0.4 eV off on average, and up to 0.9 and 1.2; the surface energy is untested."}, "notes": ["The slab's two sides differ, so its energy and stress are their means, and any pair of numbers is in the order of the terminations.", "The slab is bare and stoichiometric. A learned potential (PET-OMat) chose its cut and starting positions, from which r²SCAN relaxed it, with its middle held. A reconstruction may have been missed.", "The remaining notes are on the crystal's structure and ground state.", "r²SCAN puts Cu's and Ag's filled d levels too high, so such a compound's gap is typically 0.6 to 1.1 eV too narrow, and can close."], "values": {"mean_surface_energy_J_per_m2": 0.57, "ionisation_energy_eV": [4.93, 4.87], "electron_affinity_eV": [3.31, 3.25], "ionisation_energy_hse06_eV": [5.44, 5.51], "electron_affinity_hse06_eV": [3.03, 3.1], "mean_tensile_surface_stress_averaged_over_directions_N_per_m": 0.2, "outer_atoms_move_out_from_slab_middle_A": [{"S": 0.04}, {"S": -0.01}]}, "structure": {"cell": {"a": 3.839, "c": 6.069}, "sites": [["Lu", "1a", 0, 0, 0], ["Cu", "1b", "1/3", "2/3", 0.3935], ["S", "1b", "1/3", "2/3", 0.7696], ["S", "1c", "2/3", "1/3", 0.267]], "relaxed_in": "r²SCAN", "starting_structure": "a calculated one from the Materials Project", "slab": {"atoms": 40, "thickness_A": 22.4, "surface_cell": {"a": 3.84, "b": 9.0, "gamma": 90.0}}}, "ground_state": {"method": "r²SCAN", "program": "dft", "energy_above_hull_meV_per_atom": 0, "magnetic_order": "none"}, "notes_on_the_results": {"notes": ["The cut breaks 5.8 Cu–S (2.28 to 2.35 Å) and 5.8 Lu–S (2.62 to 2.75 Å) bonds per nm², besides 5.8 Lu–Cu (3.26 Å) contacts, for the two new faces together."]}, "run_times": {"this_property": ["The learned potential PET-OMat, first guess at the structure, which DFT may not use (4 atoms): 18 s on 4 vCPUs (AMD EPYC).", "The learned potential PET-OMat, screening and relaxations of candidate slabs, 5 runs (at most 128 atoms): from 30 s (1 face) to 1.8 min (12 faces) on 16 vCPUs, summing to 4.6 min.", "r²SCAN single point, 17 runs: from 22 s (28 atoms, 18 k-points, cell with vacuum) to 8.6 min (80 atoms, 45 k-points, cell with vacuum) on 16 vCPUs (Intel Xeon), summing to 33 min.", "r²SCAN single point, 13 runs: from 6 s (4 atoms, 198 k-points) to 2.4 min (4 atoms, 2,760 k-points) on 4 vCPUs, summing to 12 min.", "r²SCAN relaxation in a fixed cell, 6 runs (cell with vacuum): from 32 s (28 atoms, 10 k-points, 5 steps) to 3.5 min (80 atoms, 6 k-points, 6 steps) on 16 vCPUs (Intel Xeon), summing to 8.7 min.", "r²SCAN single point with band energies, 3 runs (cell with vacuum): from 87 s (40 atoms, 18 k-points, bands at 21 k-points) to 5.4 min (80 atoms, 16 k-points, bands at 15 k-points) on 16 vCPUs (Intel Xeon), summing to 11 min.", "r²SCAN single point with band energies (4 atoms, 144 k-points, bands at 1 k-point): 5 s on 4 vCPUs (Intel Xeon).", "HSE06 single point with band energies (4 atoms, 144 k-points, bands at 1 k-point): 13 s on 16 vCPUs (Intel Xeon).", "HSE06 single point, 3 runs (cell with vacuum): from 1.9 min (28 atoms, 4 k-points) to 6.0 min (56 atoms, 5 k-points) on 16 vCPUs (Intel Xeon), summing to 11 min.", "Together these used 19 vCPU-hours.", "These runs were for 6 cuts of its faces together."]}}